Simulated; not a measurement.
{"formula": "Ba3LaAg4", "space_group": "P4/mmm", "property": "optical response and colour of a metal", "method": {"name": "r²SCAN", "program": "dft", "known_error": "In our tests on 21 metals, its reflectance near 633 nm missed the measured one by 4 percentage points in the median, but by 19 to 28 in copper, TiN and AuAl₂, and in an earlier test by 38 in VN."}, "notes": ["The spectrum is that of independent particles, without local fields or spin–orbit coupling. The free electrons' damping isn't calculated, but taken as 0.1 eV. The transitions between bands are smeared by 0.1 eV, and their lifetimes, which would smooth peaks and dips, are left out.", "A reflectance is a flat surface's at normal incidence, and the colour is that of its mirror reflection in daylight. They and ε are means over polarisations. The film is free-standing and has that mean ε, and the sunlight is AM1.5G. The sphere is far smaller than the wavelength, and a value for a range is a mean over photon energy. The dip is the lowest clear local minimum from 390 to 750 nm, and its place is only rough.", "r²SCAN puts the filled d bands of Ag too high, so any transitions from them begin too low, in a true metal by some tenths of an eV. r²SCAN misplaces the f levels of La, so the transitions from or to them are unreliable.", "The lowest plasmon is taken as the first energy at which ε₁ rises through zero with an ε₂ under 2, or under 5 if that zero is sharp. The strongest peak of energy loss can lie far higher. Over 8 eV ε₁ often grazes zero, so the plasmon can be many eV wide, and another zero could have counted. Its energy hasn't been tested against measurement."], "structure": {"cell": {"a": 4.008, "c": 16.073}, "sites": [["Ba", "1a", 0, 0, 0], ["Ba", "2g", 0, 0, 0.2568], ["La", "1b", 0, 0, 0.5], ["Ag", "2h", 0.5, 0.5, 0.1265], ["Ag", "2h", 0.5, 0.5, 0.4013]], "relaxed_in": "r²SCAN", "starting_structure": "a calculated one from the Alexandria database"}, "values": {"unscreened_plasma_energy_of_free_electrons_eV": 3.72, "least_unscreened_plasma_energy_over_polarisations_eV": 3.55, "polarisation_of_plasmon_and_onset": "none, as they are those of the mean ε", "lowest_plasmon_eV": 9.1, "interband_onset_eV": null, "reflectance_percent": {"450 nm": 44, "550 nm": 34, "633 nm": 36, "650 nm": 37}, "permittivity_at_633_nm": {"ε1": 0.75, "ε2": 7.8}, "dip_in_reflectance": {"wavelength_nm": 570, "reflectance_percent": 32}, "interband_ε2": {"0.5 eV": 43, "0.75 eV": 16, "1 eV": 9.6, "1.25 eV": 7.6, "1.5 eV": 6.4, "2 eV": 7.5, "3 eV": 8.7, "5 eV": 4.6}, "colour_CIELAB": {"L*": 66, "a*": 2, "b*": -10, "C*": 10}, "sunlight_absorbed_by_an_opaque_piece_percent": 48, "daylight_through_a_10_nm_film_percent": 45, "width_of_hyperbolic_range_eV": 0.0, "absorption_of_a_small_sphere_in_water_um2_per_um3": {"400 to 700 nm": 24, "700 to 1350 nm": 14}, "mean_interband_ε2_from_800_to_2500_nm": 13}, "ground_state": {"method": "r²SCAN", "program": "dft", "energy_above_hull_meV_per_atom": 35, "magnetic_order": "none"}, "notes_on_the_results": {"notes": ["The free electrons' plasma energy is 3.72 eV (3.8 across c and 3.6 along c). The mean ε₁ first rises through zero at 1.79 eV, but with an ε₂ of 8.0 that is too damped to count as a plasmon. The lowest zero that is sharp, or has little loss, is the plasmon at 9.10 eV.", "Up to 8 eV, the mean ε₂ of the transitions between bands has local peaks of 11 at 2.6 eV and 4.7 at 5.1 eV. It is already over 1 at 0.3 eV, the lowest energy that is looked at, so no onset is given. A clear window, in which it stays under 1 just above the plasmon, is looked for only where the plasmon lies under 5 eV.", "At 633 nm, depending on the polarisation, it reflects 35% across c and 38% along c, a contrast of 3 points.", "Between 0.5 and 5 eV, a small sphere of it in water absorbs with its most prominent peak at 4.36 eV, where its cross-section for each volume is 78 μm² per μm³ and ε is −0.92 + 4.0i for the polarisation that absorbs most. The sphere's plasmon needs ε₁ near −3.5 and a small ε₂.", "From 2.56 eV to 2.86 eV, ε₁ is negative for one polarisation and positive for another, and that is the widest of several such stretches. But to count as hyperbolic it has to be larger in size than ε₂ in both, and no such range is 0.05 eV wide. Within that stretch it comes nearest at 2.76 eV, where ε is −1.8 + 9.2i across c and 3.4 + 12i along c."]}, "run_times": {"this_property": ["r²SCAN single point with independent-particle optics (8 atoms, 256 k-points, 128-point k-mesh for the optics, 159 bands, k·p interpolation between the k-points): 88 s on 4 vCPUs (AMD EPYC)."]}}